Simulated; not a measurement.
{"material": "Ni(111) on TiO₂-ended SrTiO₃(001) (cubic perovskite structure)", "family": "metal films on oxides and halides", "design": {"metal": "Ni(111)", "substrate": "SrTiO3(001):TiO2"}, "interface": "Ni(111) on TiO₂-ended SrTiO₃(001) (cubic perovskite structure)", "metal_structure": "fcc", "model": "A clean film on a clean face, at 0 K. It is strained to a common cell with at least six of its atoms to a layer, and never to a smaller one or a multiple of that, even where the two lattices match, so it usually meets the face at many different sites. The work of adhesion is the work to part them, or twice the metal's surface energy if that is less. The contact angle follows from it by the Young–Dupré equation.", "method": "r²SCAN+rVV10 with PAW at 450 eV, in the DFT code. The learned potential PET-MAD searched for the face's reconstruction and the film's placing, and DFT relaxed the lowest that it found, with the ceramic's lower half held and the film's outer layers rigid. There is no dipole correction. Each material's crystal and surface energy, and an insulator's band edges, were calculated once beforehand, and aren't among this design's timed runs.", "check_against_measurements": {"summary": "The work of adhesion was compared with published wetting, mostly read at second hand (Harding 1970, Ogino 1973, Li 1992, Gladkikh 2015, and others). Nearly all is of liquid drops, whose works were divided by 0.78, the median ratio of the liquids' measured tensions to the calculated surface energies. On 46 pairs, changes were 0.73 J/m² off, against 0.84 for predicting none, but changes of substrate alone were no better than predicting none, and Fe, Co and Ni on silica came out about 1 J/m² too low. So the least change is supported only for a change of metal. A single contact angle, fitted to all pairs, does better, at 0.60. Pairs that reacted in the laboratory were left out, though some are allowed here, such as Ti on MgO. The angle was not scored, and the height and the barrier are unchecked. Three pairs that were found later, on Y₂O₃ and BaTiO₃, were missed by 0.4 to 0.6 J/m², and leave those figures nearly as they are. Only 16 of the listed crystals were compared, so the rest are unchecked, as are films of Sb, Bi and compounds.", "properties": {"work of adhesion": {"bar": "missed, with an error in a change of 0.73 J/m² where at most 0.45 was allowed, and 73% of signs right where 80% were needed", "least_change_taken_as_resolved": "0.8 J/m²"}}, "failed": {"a work of adhesion's change between two substrates": "an error in a change of 0.68 J/m², against a bar of 0.45 and 0.60 for predicting no change"}}, "warnings": ["A barrier below about 1 eV may be no barrier at all, since r²SCAN's Fermi level stops near its own conduction edge, which lies up to 0.8 eV below HSE06's.", "The pair was screened for reactions by a potential with no spin, which can miss this metal's.", "There is no Hubbard U, and no spin unless the metal is a magnet, so electrons that pass to the oxide's cations are poorly described."], "work_of_adhesion_J_per_m2": 1.54, "work_to_part_J_per_m2": 1.54, "work_to_part_before_sides_relax_J_per_m2": 2.03, "work_to_part_by_PET_MAD_J_per_m2": 1.18, "given_back_as_sides_relax_J_per_m2": {"film": 0.26, "ceramic": 0.23}, "contact_angle_degrees": 112, "metal_surface_energy_J_per_m2": 2.47, "ceramic_surface_energy_mean_of_both_faces_J_per_m2": 1.43, "first_layer_above_highest_ceramic_atom_angstrom": 2.07, "first_layer_to_nearest_ceramic_atom": {"Ni–Sr": {"least_angstrom": 4.14, "mean_angstrom": 4.41, "film_atoms": 15, "film_atoms_near_the_least": 12, "near_means_within_angstrom": 0.35}, "Ni–O": {"least_angstrom": 2.03, "mean_angstrom": 2.41, "film_atoms": 15, "film_atoms_near_the_least": 8, "near_means_within_angstrom": 0.35}, "Ni–Ti": {"least_angstrom": 2.37, "mean_angstrom": 2.73, "film_atoms": 15, "film_atoms_near_the_least": 11, "near_means_within_angstrom": 0.35}}, "in_the_top_angstrom_of_a_cell_of_the_bare_face": "2 O and 1 Ti", "area_angstrom2": 75.9, "film_principal_strains": [0.0056, -0.0324], "angle_as_laid_between_film_shortest_in_plane_bond_and_face_shortest_repeat_degrees": 12.5, "k_mesh": [3, 3, 1], "electron_barrier_with_HSE06_edges_eV": 0.46, "ceramic_HSE06_gap_on_its_mesh_eV": 3.36, "barrier_range_over_the_middle_atoms_eV": 0.24, "barrier_definition": "The bulk's HSE06 conduction edge, lined up on the electrostatic potential at the slab's middle atoms, less the slab's r²SCAN+rVV10 Fermi level. The range is the span of those atoms' line-ups. That span is between single sites of a thin, relaxed slab, and isn't the mean's error. In 173 test designs the innermost atoms alone moved the mean by at most about 0.25 eV.", "bulk_HSE06_and_r2SCAN_edges_seconds_on_16_CPUs": 19, "structure_relaxed_by_PET_MAD": {"cell_angstrom": [[3.897, 7.794, 0.0], [-7.794, 3.897, 0.0], [0.0, 0.0, 28.972]], "elements": ["Sr", "Sr", "Sr", "Sr", "Sr", "O", "O", "O", "O", "O", "Ti", "Ti", "Ti", "Ti", "Ti", "O", "O", "O", "O", "O", "O", "O", "O", "O", "O", "Sr", "Sr", "Sr", "Sr", "Sr", "O", "O", "O", "O", "O", "Ti", "Ti", "Ti", "Ti", "Ti", "O", "O", "O", "O", "O", "O", "O", "O", "O", "O", "Sr", "Sr", "Sr", "Sr", "Sr", "O", "O", "O", "O", "O", "Ti", "Ti", "Ti", "Ti", "Ti", "O", "O", "O", "O", "O", "O", "O", "O", "O", "O", "Ni", "Ni", "Ni", "Ni", "Ni", "Ni", "Ni", "Ni", "Ni", "Ni", "Ni", "Ni", "Ni", "Ni", "Ni", "Ni", "Ni", "Ni", "Ni", "Ni", "Ni", "Ni", "Ni", "Ni", "Ni", "Ni", "Ni", "Ni", "Ni", "Ni", "Ni", "Ni", "Ni", "Ni", "Ni", "Ni", "Ni", "Ni", "Ni", "Ni", "Ni", "Ni", "Ni", "Ni", "Ni", "Ni", "Ni", "Ni", "Ni", "Ni", "Ni", "Ni", "Ni", "Ni", "Ni", "Ni", "Ni", "Ni", "Ni", "Ni"], "positions_angstrom": [[-3.896, 3.898, 5.688], [-3.896, 7.795, 5.688], [-7.793, 3.898, 5.688], [0.001, 3.898, 5.688], [0.001, 7.795, 5.688], [-1.949, 5.846, 5.5], [-1.949, 9.743, 5.5], [-5.846, 5.846, 5.5], [1.948, 5.846, 5.5], [-1.949, 1.948, 5.5], [-1.947, 5.846, 7.4], [-1.947, 9.743, 7.4], [-5.844, 5.846, 7.4], [1.95, 5.846, 7.4], [-1.947, 1.949, 7.4], [-3.897, 5.846, 7.446], [-3.897, 9.743, 7.446], [0.0, 1.949, 7.446], [0.0, 5.846, 7.446], [-3.897, 1.949, 7.446], [-1.947, 3.897, 7.447], [-1.947, 7.794, 7.447], [-5.844, 3.897, 7.447], [-5.844, 7.794, 7.447], [1.95, 7.794, 7.447], [-3.897, 3.897, 9.417], [-3.897, 7.794, 9.417], [0.0, 0.0, 9.417], [0.0, 3.897, 9.417], [0.0, 7.794, 9.417], [-1.949, 5.846, 9.417], [-1.949, 9.743, 9.417], [-5.846, 5.846, 9.417], [1.948, 5.846, 9.417], [-1.949, 1.948, 9.417], [-1.97, 5.841, 11.335], [-1.943, 9.746, 11.337], [-5.855, 5.836, 11.334], [1.938, 5.846, 11.328], [-1.962, 1.956, 11.33], [-3.884, 5.854, 11.332], [-3.895, 9.732, 11.41], [0.005, 1.953, 11.421], [0.008, 5.859, 11.386], [-3.898, 1.941, 11.319], [-1.934, 3.89, 11.342], [-1.942, 7.796, 11.421], [-5.85, 3.906, 11.334], [1.943, 3.907, 11.39], [1.97, 7.789, 11.382], [-3.895, 3.9, 13.325], [-3.91, 7.793, 13.315], [-3.905, 11.659, 13.309], [0.006, 3.928, 13.316], [0.006, 7.79, 13.31], [-1.978, 5.745, 13.331], [-1.874, 9.854, 13.326], [-5.723, 5.83, 13.317], [1.921, 5.86, 13.4], [-2.077, 1.955, 13.321], [-1.992, 5.895, 15.243], [-1.902, 9.684, 15.237], [-5.891, 5.817, 15.217], [1.957, 5.843, 15.317], [-1.905, 1.969, 15.215], [-3.937, 5.978, 15.396], [-3.85, 9.85, 15.305], [0.001, 1.949, 14.995], [-0.047, 5.766, 15.397], [-3.851, 1.828, 15.431], [-2.129, 3.911, 15.342], [-1.949, 7.799, 15.002], [-5.656, 3.888, 15.353], [1.878, 3.895, 15.355], [2.021, 7.809, 15.38], [-0.299, 5.123, 17.277], [-0.866, 2.694, 17.509], [2.396, 8.145, 17.275], [1.944, 5.839, 17.701], [-2.156, 6.648, 17.627], [-2.596, 4.22, 17.224], [-3.388, 1.95, 17.325], [0.092, 7.418, 17.567], [-3.997, 8.168, 17.6], [-4.376, 5.857, 17.296], [-5.18, 3.581, 17.22], [-1.734, 8.97, 17.643], [1.517, 3.531, 17.265], [-6.939, 5.063, 17.497], [-3.593, 10.446, 17.239], [0.558, 6.065, 19.532], [0.12, 3.733, 19.399], [-0.451, 1.387, 19.467], [2.973, 6.877, 19.472], [-1.218, 7.63, 19.561], [-1.728, 5.234, 19.44], [-2.27, 2.936, 19.412], [1.136, 8.416, 19.434], [-3.06, 9.186, 19.545], [-3.574, 6.806, 19.514], [-4.062, 4.484, 19.316], [-0.684, 9.99, 19.466], [-5.388, 8.374, 19.53], [-5.872, 6.048, 19.392], [-6.409, 3.7, 19.391], [1.569, 7.058, 21.471], [1.049, 4.72, 21.471], [0.53, 2.382, 21.471], [0.01, 0.043, 21.471], [-0.25, 8.617, 21.471], [-0.77, 6.279, 21.471], [-1.289, 3.94, 21.471], [-1.809, 1.602, 21.471], [-2.069, 10.176, 21.471], [-2.588, 7.837, 21.471], [-3.108, 5.499, 21.471], [-3.627, 3.161, 21.471], [-4.407, 9.396, 21.471], [-4.926, 7.058, 21.471], [-5.446, 4.72, 21.471], [-0.337, 4.98, 23.472], [-0.856, 2.641, 23.472], [2.521, 8.097, 23.472], [2.002, 5.759, 23.472], [-2.155, 6.538, 23.472], [-2.675, 4.2, 23.472], [-3.194, 1.862, 23.472], [0.183, 7.318, 23.472], [-3.974, 8.097, 23.472], [-4.493, 5.759, 23.472], [-5.013, 3.421, 23.472], [-1.636, 8.877, 23.472], [1.482, 3.421, 23.472], [-6.832, 4.98, 23.472], [-3.454, 10.436, 23.472]]}, "structure_relaxed_by_DFT": {"cell_angstrom": [[3.897, 7.794, 0.0], [-7.794, 3.897, 0.0], [0.0, 0.0, 28.972]], "elements": ["Sr", "Sr", "Sr", "Sr", "Sr", "O", "O", "O", "O", "O", "Ti", "Ti", "Ti", "Ti", "Ti", "O", "O", "O", "O", "O", "O", "O", "O", "O", "O", "Sr", "Sr", "Sr", "Sr", "Sr", "O", "O", "O", "O", "O", "Ti", "Ti", "Ti", "Ti", "Ti", "O", "O", "O", "O", "O", "O", "O", "O", "O", "O", "Sr", "Sr", "Sr", "Sr", "Sr", "O", "O", "O", "O", "O", "Ti", "Ti", "Ti", "Ti", "Ti", "O", "O", "O", "O", "O", "O", "O", "O", "O", "O", "Ni", "Ni", "Ni", "Ni", "Ni", "Ni", "Ni", "Ni", "Ni", "Ni", "Ni", "Ni", "Ni", "Ni", "Ni", "Ni", "Ni", "Ni", "Ni", "Ni", "Ni", "Ni", "Ni", "Ni", "Ni", "Ni", "Ni", "Ni", "Ni", "Ni", "Ni", "Ni", "Ni", "Ni", "Ni", "Ni", "Ni", "Ni", "Ni", "Ni", "Ni", "Ni", "Ni", "Ni", "Ni", "Ni", "Ni", "Ni", "Ni", "Ni", "Ni", "Ni", "Ni", "Ni", "Ni", "Ni", "Ni", "Ni", "Ni", "Ni"], "positions_angstrom": [[-3.896, 3.898, 5.688], [-3.896, 7.795, 5.688], [-7.793, 3.898, 5.688], [0.001, 3.898, 5.688], [0.001, 7.795, 5.688], [-1.949, 5.846, 5.5], [-1.949, 9.743, 5.5], [-5.846, 5.846, 5.5], [1.948, 5.846, 5.5], [-1.949, 1.948, 5.5], [-1.947, 5.846, 7.4], [-1.947, 9.743, 7.4], [-5.844, 5.846, 7.4], [1.95, 5.846, 7.4], [-1.947, 1.949, 7.4], [-3.897, 5.846, 7.446], [-3.897, 9.743, 7.446], [0.0, 1.949, 7.446], [0.0, 5.846, 7.446], [-3.897, 1.949, 7.446], [-1.947, 3.897, 7.447], [-1.947, 7.794, 7.447], [-5.844, 3.897, 7.447], [-5.844, 7.794, 7.447], [1.95, 7.794, 7.447], [-3.897, 3.897, 9.417], [-3.897, 7.794, 9.417], [0.0, 0.0, 9.417], [0.0, 3.897, 9.417], [0.0, 7.794, 9.417], [-1.949, 5.846, 9.417], [-1.949, 9.743, 9.417], [-5.846, 5.846, 9.417], [1.948, 5.846, 9.417], [-1.949, 1.948, 9.417], [-1.963, 5.843, 11.334], [-1.941, 9.744, 11.334], [-5.852, 5.836, 11.323], [1.945, 5.845, 11.338], [-1.952, 1.958, 11.322], [-3.889, 5.854, 11.332], [-3.896, 9.733, 11.394], [0.003, 1.951, 11.407], [0.005, 5.859, 11.388], [-3.9, 1.942, 11.326], [-1.938, 3.891, 11.328], [-1.947, 7.796, 11.414], [-5.851, 3.907, 11.33], [1.939, 3.902, 11.377], [1.965, 7.791, 11.384], [-3.898, 3.901, 13.33], [-3.919, 7.799, 13.326], [-3.905, 11.655, 13.335], [0.008, 3.935, 13.332], [0.023, 7.789, 13.329], [-1.985, 5.744, 13.312], [-1.897, 9.852, 13.311], [-5.748, 5.831, 13.303], [1.943, 5.836, 13.386], [-2.05, 1.978, 13.299], [-1.987, 5.899, 15.216], [-1.91, 9.687, 15.211], [-5.876, 5.824, 15.182], [1.952, 5.847, 15.329], [-1.915, 1.973, 15.174], [-3.948, 5.961, 15.349], [-3.848, 9.802, 15.332], [0.002, 1.952, 15.033], [-0.044, 5.802, 15.358], [-3.842, 1.844, 15.358], [-2.105, 3.924, 15.308], [-1.948, 7.799, 14.984], [-5.682, 3.877, 15.315], [1.88, 3.887, 15.345], [2.028, 7.811, 15.304], [-0.324, 5.101, 17.321], [-0.884, 2.685, 17.524], [2.405, 8.142, 17.291], [1.945, 5.841, 17.7], [-2.171, 6.64, 17.62], [-2.608, 4.228, 17.251], [-3.37, 1.944, 17.33], [0.103, 7.398, 17.542], [-4.007, 8.176, 17.555], [-4.403, 5.844, 17.325], [-5.164, 3.552, 17.259], [-1.717, 8.949, 17.631], [1.509, 3.529, 17.308], [-6.912, 5.081, 17.515], [-3.574, 10.461, 17.31], [0.56, 6.057, 19.536], [0.09, 3.726, 19.425], [-0.458, 1.382, 19.481], [2.955, 6.868, 19.485], [-1.226, 7.623, 19.56], [-1.748, 5.25, 19.44], [-2.272, 2.929, 19.425], [1.116, 8.405, 19.432], [-3.059, 9.186, 19.532], [-3.586, 6.823, 19.51], [-4.073, 4.484, 19.355], [-0.7, 9.98, 19.47], [-5.394, 8.385, 19.529], [-5.886, 6.057, 19.416], [-6.422, 3.716, 19.419], [1.557, 7.064, 21.489], [1.038, 4.726, 21.489], [0.518, 2.387, 21.489], [-0.002, 0.049, 21.489], [-0.262, 8.622, 21.489], [-0.781, 6.284, 21.489], [-1.301, 3.946, 21.489], [-1.82, 1.608, 21.489], [-2.08, 10.181, 21.489], [-2.6, 7.843, 21.489], [-3.119, 5.505, 21.489], [-3.639, 3.167, 21.489], [-4.418, 9.402, 21.489], [-4.938, 7.064, 21.489], [-5.458, 4.726, 21.489], [-0.348, 4.985, 23.491], [-0.868, 2.647, 23.491], [2.51, 8.103, 23.491], [1.99, 5.765, 23.491], [-2.167, 6.544, 23.491], [-2.686, 4.206, 23.491], [-3.206, 1.868, 23.491], [0.172, 7.324, 23.491], [-3.985, 8.103, 23.491], [-4.505, 5.765, 23.491], [-5.024, 3.426, 23.491], [-1.647, 8.882, 23.491], [1.471, 3.426, 23.491], [-6.843, 4.985, 23.491], [-3.466, 10.441, 23.491]]}, "run_times": ["search of a film's placings with PET-MAD (135 atoms): 163 s on 16 vCPUs (AMD EPYC).", "r²SCAN+rVV10 relaxation of a slab (135 atoms): 1,445 s on 60 vCPUs (Intel Xeon).", "r²SCAN+rVV10 relaxation of a slab, 4 runs (60 to 75 atoms): 162 to 472 s each on 16 vCPUs (AMD EPYC, Intel Xeon).", "r²SCAN+rVV10 levels of a slab (135 atoms): 179 s on 60 vCPUs (AMD EPYC)."]}